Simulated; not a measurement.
{"formula": "YB4", "space_group": "P4/mbm", "property": "shifts of the vibrations at Γ with pressure", "method": {"name": "harmonic modes at Γ, from force constants by perturbation theory in r²SCAN, in cells with 2% less and more volume, with the shape and atoms relaxed", "program": "The DFT code, with our own scripts for the modes and their slopes", "known_error": "In our only test on a metal, Sb, the slope was nearly twice the measured one, while in 14 insulators without moments, half of 62 measured slopes, all under 10 cm⁻¹ per GPa, were met within 0.4."}, "notes": ["A Grüneisen parameter is −d ln ν/d ln V, and a slope is that times the frequency over the bulk modulus, both at zero pressure and 0 K.", "In our tests, two codes' Grüneisen parameters differed by up to 0.15 for lines above 170 cm⁻¹, and mostly by up to 0.4 for those from 90 to 150, and none under 90 was compared. For a line near 90 cm⁻¹ that pressure softens fast, they were −5.9 and −4.4.", "The k-points can move a metal's low modes far: in our tests a denser mesh raised one by half in one metal, and made a large imaginary one real in another."], "caution": "Some of these results are doubtful; see the notes after them.", "structure": {"cell": {"a": 7.103, "c": 4.018}, "sites": [["Y", "4g", 0.1819, 0.6819, 0], ["B", "4e", 0, 0, 0.2032], ["B", "4h", 0.4127, 0.9127, 0.5], ["B", "8j", 0.0385, 0.1757, 0.5]], "relaxed_in": "r²SCAN", "starting_structure": "a calculated one from the Materials Project"}, "values": {"highest_mode_slope_cm-1_per_GPa": 8.9, "highest_mode_gruneisen_parameter": 1.32, "least_gruneisen_parameter_of_modes_from_50_cm-1": 0.37, "modes": [{"frequency_cm-1": 135, "symmetry": "A1g", "allowed_in": "Raman", "gruneisen_parameter": 1.6, "slope_cm-1_per_GPa": 1.1, "kinetic_energy_and_motion": "Y 100%"}, {"frequency_cm-1": 143, "symmetry": "Eg", "allowed_in": "Raman", "gruneisen_parameter": 2.4, "slope_cm-1_per_GPa": 1.8, "kinetic_energy_and_motion": "Y 100%"}, {"frequency_cm-1": 144, "symmetry": "B1u", "allowed_in": "neither Raman nor infrared", "gruneisen_parameter": 2.3, "slope_cm-1_per_GPa": 1.8, "kinetic_energy_and_motion": "Y 98%"}, {"frequency_cm-1": 160, "symmetry": "Eu", "allowed_in": "infrared", "gruneisen_parameter": 1.5, "slope_cm-1_per_GPa": 1.3, "kinetic_energy_and_motion": "Y 90%"}, {"frequency_cm-1": 165, "symmetry": "B2g", "allowed_in": "Raman", "gruneisen_parameter": 1.7, "slope_cm-1_per_GPa": 1.6, "kinetic_energy_and_motion": "Y 100%"}, {"frequency_cm-1": 169, "symmetry": "B1g", "allowed_in": "Raman", "gruneisen_parameter": 2.0, "slope_cm-1_per_GPa": 1.8, "kinetic_energy_and_motion": "Y 100%"}, {"frequency_cm-1": 191, "symmetry": "A2g", "allowed_in": "neither Raman nor infrared", "gruneisen_parameter": 1.97, "slope_cm-1_per_GPa": 2.1, "kinetic_energy_and_motion": "Y 99%"}, {"frequency_cm-1": 260, "symmetry": "A2u", "allowed_in": "infrared", "gruneisen_parameter": 2.07, "slope_cm-1_per_GPa": 2.9, "kinetic_energy_and_motion": "B 69%, Y 31%"}, {"frequency_cm-1": 278, "symmetry": "Eu", "allowed_in": "infrared", "gruneisen_parameter": 1.75, "slope_cm-1_per_GPa": 2.7, "kinetic_energy_and_motion": "B 60%, Y 40%"}, {"frequency_cm-1": 304, "symmetry": "A1u", "allowed_in": "neither Raman nor infrared", "gruneisen_parameter": 1.15, "slope_cm-1_per_GPa": 1.9, "kinetic_energy_and_motion": "B 100%"}, {"frequency_cm-1": 345, "symmetry": "B1u", "allowed_in": "neither Raman nor infrared", "gruneisen_parameter": 0.88, "slope_cm-1_per_GPa": 1.7, "kinetic_energy_and_motion": "B 98%"}, {"frequency_cm-1": 350, "symmetry": "Eu", "allowed_in": "infrared", "gruneisen_parameter": 0.87, "slope_cm-1_per_GPa": 1.7, "kinetic_energy_and_motion": "B 97%"}, {"frequency_cm-1": 388, "symmetry": "Eg", "allowed_in": "Raman", "gruneisen_parameter": 0.56, "slope_cm-1_per_GPa": 1.2, "kinetic_energy_and_motion": "B 100%"}, {"frequency_cm-1": 389, "symmetry": "A2u", "allowed_in": "infrared", "gruneisen_parameter": 0.5, "slope_cm-1_per_GPa": 1.1, "kinetic_energy_and_motion": "B 98%"}, {"frequency_cm-1": 454, "symmetry": "A2g", "allowed_in": "neither Raman nor infrared", "gruneisen_parameter": 0.65, "slope_cm-1_per_GPa": 1.6, "kinetic_energy_and_motion": "B 99%"}, {"frequency_cm-1": 537, "symmetry": "Eu", "allowed_in": "infrared", "gruneisen_parameter": 1.03, "slope_cm-1_per_GPa": 3.0, "kinetic_energy_and_motion": "B 100%"}, {"frequency_cm-1": 537, "symmetry": "A1g", "allowed_in": "Raman", "gruneisen_parameter": 0.75, "slope_cm-1_per_GPa": 2.2, "kinetic_energy_and_motion": "B 100%"}, {"frequency_cm-1": 548, "symmetry": "Eu", "allowed_in": "infrared", "gruneisen_parameter": 1.18, "slope_cm-1_per_GPa": 3.5, "kinetic_energy_and_motion": "B 100%"}, {"frequency_cm-1": 562, "symmetry": "Eg", "allowed_in": "Raman", "gruneisen_parameter": 0.41, "slope_cm-1_per_GPa": 1.2, "kinetic_energy_and_motion": "B 100%"}, {"frequency_cm-1": 590, "symmetry": "Eg", "allowed_in": "Raman", "gruneisen_parameter": 0.37, "slope_cm-1_per_GPa": 1.2, "kinetic_energy_and_motion": "B 100%"}, {"frequency_cm-1": 601, "symmetry": "B1g", "allowed_in": "Raman", "gruneisen_parameter": 0.99, "slope_cm-1_per_GPa": 3.2, "kinetic_energy_and_motion": "B 100%"}, {"frequency_cm-1": 605, "symmetry": "B2u", "allowed_in": "neither Raman nor infrared", "gruneisen_parameter": 1.06, "slope_cm-1_per_GPa": 3.5, "kinetic_energy_and_motion": "B 100%"}, {"frequency_cm-1": 608, "symmetry": "Eu", "allowed_in": "infrared", "gruneisen_parameter": 1.05, "slope_cm-1_per_GPa": 3.5, "kinetic_energy_and_motion": "B 100%"}, {"frequency_cm-1": 613, "symmetry": "B1u", "allowed_in": "neither Raman nor infrared", "gruneisen_parameter": 0.96, "slope_cm-1_per_GPa": 3.2, "kinetic_energy_and_motion": "B 100%"}, {"frequency_cm-1": 659, "symmetry": "B2g", "allowed_in": "Raman", "gruneisen_parameter": 0.92, "slope_cm-1_per_GPa": 3.3, "kinetic_energy_and_motion": "B 100%; stretches B–B"}, {"frequency_cm-1": 690, "symmetry": "B1g", "allowed_in": "Raman", "gruneisen_parameter": 0.71, "slope_cm-1_per_GPa": 2.7, "kinetic_energy_and_motion": "B 100%"}, {"frequency_cm-1": 711, "symmetry": "Eu", "allowed_in": "infrared", "gruneisen_parameter": 1.03, "slope_cm-1_per_GPa": 4.0, "kinetic_energy_and_motion": "B 100%"}, {"frequency_cm-1": 723, "symmetry": "A2g", "allowed_in": "neither Raman nor infrared", "gruneisen_parameter": 0.65, "slope_cm-1_per_GPa": 2.6, "kinetic_energy_and_motion": "B 100%"}, {"frequency_cm-1": 727, "symmetry": "Eg", "allowed_in": "Raman", "gruneisen_parameter": 1.1, "slope_cm-1_per_GPa": 4.4, "kinetic_energy_and_motion": "B 100%; stretches B–B"}, {"frequency_cm-1": 740, "symmetry": "Eg", "allowed_in": "Raman", "gruneisen_parameter": 1.08, "slope_cm-1_per_GPa": 4.4, "kinetic_energy_and_motion": "B 100%; stretches B–B"}, {"frequency_cm-1": 762, "symmetry": "B2g", "allowed_in": "Raman", "gruneisen_parameter": 1.36, "slope_cm-1_per_GPa": 5.7, "kinetic_energy_and_motion": "B 100%; stretches B–B"}, {"frequency_cm-1": 787, "symmetry": "A1g", "allowed_in": "Raman", "gruneisen_parameter": 1.21, "slope_cm-1_per_GPa": 5.2, "kinetic_energy_and_motion": "B 100%; stretches B–B"}, {"frequency_cm-1": 915, "symmetry": "A1u", "allowed_in": "neither Raman nor infrared", "gruneisen_parameter": 0.96, "slope_cm-1_per_GPa": 4.8, "kinetic_energy_and_motion": "B 100%; stretches B–B"}, {"frequency_cm-1": 923, "symmetry": "A2u", "allowed_in": "infrared", "gruneisen_parameter": 0.93, "slope_cm-1_per_GPa": 4.7, "kinetic_energy_and_motion": "B 100%; stretches B–B"}, {"frequency_cm-1": 948, "symmetry": "B2g", "allowed_in": "Raman", "gruneisen_parameter": 1.4, "slope_cm-1_per_GPa": 7.2, "kinetic_energy_and_motion": "B 100%; stretches B–B"}, {"frequency_cm-1": 966, "symmetry": "Eu", "allowed_in": "infrared", "gruneisen_parameter": 1.28, "slope_cm-1_per_GPa": 6.8, "kinetic_energy_and_motion": "B 100%; stretches B–B"}, {"frequency_cm-1": 974, "symmetry": "B1g", "allowed_in": "Raman", "gruneisen_parameter": 1.37, "slope_cm-1_per_GPa": 7.3, "kinetic_energy_and_motion": "B 100%; stretches B–B"}, {"frequency_cm-1": 980, "symmetry": "A1g", "allowed_in": "Raman", "gruneisen_parameter": 1.31, "slope_cm-1_per_GPa": 7.0, "kinetic_energy_and_motion": "B 100%; stretches B–B"}, {"frequency_cm-1": 994, "symmetry": "Eu", "allowed_in": "infrared", "gruneisen_parameter": 1.35, "slope_cm-1_per_GPa": 7.3, "kinetic_energy_and_motion": "B 100%; stretches B–B"}, {"frequency_cm-1": 994, "symmetry": "A2g", "allowed_in": "neither Raman nor infrared", "gruneisen_parameter": 1.3, "slope_cm-1_per_GPa": 7.0, "kinetic_energy_and_motion": "B 100%; stretches B–B"}, {"frequency_cm-1": 1215, "symmetry": "A2g", "allowed_in": "neither Raman nor infrared", "gruneisen_parameter": 1.36, "slope_cm-1_per_GPa": 9.1, "kinetic_energy_and_motion": "B 100%; stretches B–B"}, {"frequency_cm-1": 1232, "symmetry": "A1g", "allowed_in": "Raman", "gruneisen_parameter": 1.32, "slope_cm-1_per_GPa": 8.9, "kinetic_energy_and_motion": "B 100%; stretches B–B"}], "bulk_modulus_GPa": 183, "percent_change_of_axes_for_1_percent_of_volume": {"a": 0.32, "c": 0.36}}, "measured": ["Measured: bulk modulus 185 GPa (powder, high-pressure X-ray diffraction)."], "ground_state": {"method": "r²SCAN", "program": "dft", "energy_above_hull_meV_per_atom": 0, "magnetic_order": "none"}, "notes_on_the_results": {"notes": ["If it's really a metal, free electrons largely hide the infrared lines.", "A separate calculation of its harmonic spectrum, by frozen waves, found no imaginary mode at its own wavevectors."]}, "run_times": {"this_property": ["r²SCAN relaxation in a fixed cell, 5 runs (20 atoms, 432 k-points): from 7 s to 15 s (both of those: 3 steps) on 16 vCPUs (AMD EPYC), summing to 45 s.", "r²SCAN DFPT Γ-point phonons with their ground state, 3 runs (20 atoms, 432 k-points): 4.6 to 6.6 min each on 16 vCPUs (AMD EPYC), summing to 18 min.", "Together these used 4.9 vCPU-hours."]}}